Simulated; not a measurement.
{"formula": "AgCl", "space_group": "Cmcm", "property": "relaxed structure and formation energy", "method": {"name": "r²SCAN", "program": "dft", "known_error": "On oxides and halides in our tests, it missed measured formation enthalpies by 0.07 eV per atom and volumes by 1% on average. Its competing phases and elements may have used any of our builds. Put on one zero, their energies agreed within 0.13 meV per atom in nine of ten, but about one magnetic run in fifty ended in another state."}, "notes": ["A learned potential took the relaxation's first steps, and DFT finished it. No distortion of lower symmetry was looked for, except any that an order of spins or orbitals brings, so the crystal may be unstable against one.", "The hull is built from a list of measured and predicted phases of these elements, in the same method. Most of those were relaxed by a learned potential and then loosely by DFT, which in a few left the potential's cell as it was.", "In our tests the cohesive energies of 22 transition metals missed by 0.4 eV per atom on average, and a compound carries its elements' errors in proportion.", "The formation energy is relative to fcc Ag and Cl₂ molecules.", "r²SCAN puts Cu's and Ag's filled d levels too high, so such a compound's gap is typically 1 to 2 eV too narrow, and can close."], "caution": "Some of these results are doubtful; see the notes after them.", "values": {"formation_energy_eV_per_atom": -0.612, "energy_above_hull_meV_per_atom": 30, "cohesive_energy_eV_per_atom": 2.7, "band_gap_eV": 1.01, "gap_is_direct": false, "least_direct_gap_eV": 2.57, "density_g_per_cm3": 5.83, "volume_Å3_per_atom": 20.41, "magnetic_order": "none", "dimensions_of_bonding": 3, "is_polar": false, "nearest_neighbours_Å": {"Ag–Cl": 2.73}, "neighbours": {"Ag": "7 Cl (4 at 2.73, 1 at 2.91 and 2 at 3.23 Å) and 2 Ag at 3.04 Å", "Cl": "7 Ag (4 at 2.73, 1 at 2.91 and 2 at 3.23 Å)"}, "lowest_mixture_of_other_formulas": [{"formula": "Ag7Cl8", "space_group": "Fm-3m", "share_of_atoms": 0.938, "formation_energy_eV_per_atom": -0.631, "structure_is_by_analogy": true}, {"formula": "Ag", "share_of_atoms": 0.062}], "energy_above_that_mixture_meV_per_atom": -21}, "measured": ["Measured on AgCl (Fm-3m): band gap 3.3 eV (approximate).", "Measured on AgCl (phase not stated): band gap 3.2 eV (50 K).", "Measured on AgCl (phase not stated): band gap 3.25 eV (indirect, T up to about 10 K).", "Measured on AgCl (Fm-3m): cohesive energy 545 kJ/mol (heats of formation).", "Measured on AgCl (Fm-3m): cohesive energy 127.2 kcal/mol (298 K).", "Measured on AgCl (Fm-3m): cohesive energy 127 kcal/mol (six-coordinate structure).", "Measured on AgCl (cerargyrite, Fm-3m): density 5.56 g/cm³ (given as specific gravity).", "Measured on AgCl (halite type, Fm-3m): density 5.55 g/cm³ (X-ray density).", "Measured on AgCl (Fm-3m): formation enthalpy -127.1 kJ/mol (298 K).", "Measured on AgCl (cubic, Fm-3m): formation enthalpy -127 kJ/mol (298 K).", "Measured on AgCl (phase not stated): smallest direct gap 5.46 eV (4.2 K, exciton peak plus binding energy, optical absorption).", "Measured on AgCl (Fm-3m): smallest direct gap 5.15 eV (single crystal, direct transition at zone centre).", "Measured on AgCl (Fm-3m): smallest direct gap 5.1 eV (roughly, at an unstated temperature, from the absorption edge).", "Measured on AgCl (Fm-3m): volume 21.33 Å³/atom (diffraction)."], "structure": {"cell": {"a": 3.726, "b": 11.108, "c": 3.944}, "sites": [["Ag", "4c", 0, 0.104, 0.25], ["Cl", "4c", 0, 0.366, 0.25]], "relaxed_in": "r²SCAN", "before_relaxation": {"source": "a calculated one from the Materials Project", "space_group": "Cmcm", "cell": {"a": 3.742, "b": 11.113, "c": 3.924}, "sites": [["Ag", "4c", 0, 0.1034, 0.25], ["Cl", "4c", 0, 0.3654, 0.25]]}}, "notes_on_the_results": {"notes": ["In a separate calculation of its elastic constants at 0 K, a strain lowered the structure's energy, so it came out mechanically unstable. These values are for it undistorted.", "Through its 7 Cl, Ag shares faces with 4 Ag, edges with 10 Ag, and corners with 8 Ag.", "The crystal lies 30 meV per atom above another structure of this formula, one from the Materials Project in space group Fm-3m. That structure has a formation energy of −0.642 eV per atom and 21.3 Å³ per atom, and is listed with 4 atoms in its primitive cell. On its own mesh of k-points, that structure's gap is 1.5 eV in r²SCAN.", "No lower state came from starting with parallel or opposed spins.", "The band gap is indirect, from a point near k = (0.49, 0, 0) to Γ. The least direct gap lies at Γ. Here k is in the reciprocal axes of the conventional cell."]}, "run_times": {"relaxation_and_ground_state": ["r²SCAN single point, 5 runs: from 4 s (4 atoms, 72 k-points, light settings) to 6 s (4 atoms, 480 k-points) on 4 vCPUs (AMD EPYC), summing to 27 s.", "r²SCAN relaxation (4 atoms, 120 k-points, 7 steps): 8 s on 4 vCPUs (AMD EPYC).", "r²SCAN single point with band energies, 2 runs (4 atoms, 120 k-points): 5 s (bands at 20 k-points) and 7 s (bands at 135 k-points) on 4 vCPUs (AMD EPYC).", "Together these used 3.1 vCPU-minutes."]}}